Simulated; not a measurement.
{"formula": "PdCu3", "space_group": "Pm-3m", "property": "relaxed structure and ground state", "method": {"name": "optB88-vdW", "program": "VASP 6.6.1", "in_general": "The crystal is relaxed with density functional theory in VASP, a plane-wave PAW code, using optB88-vdW, a nonlocal van der Waals functional, with spin. DFT starts from a learned potential's guess (PET-MAD or PET-OMat) where that lies near the starting structure, and from the starting structure too where the guess goes far. A few collinear magnetic orders are tried wherever a moment survives, and the relaxation keeps the starting symmetry unless such an order lowers it. All this is at 0 K, for perfectly ordered crystals, without zero-point energy, spin–orbit coupling or a Hubbard U. VASP gives the energies, forces and stresses, and our own optimiser moves the atoms and the cell, with the stress corrected for the finite cutoff."}, "values": {"volume_Å3_per_atom": 12.85, "density_g_per_cm3": 9.6, "formation_energy_eV_per_atom": -0.106, "band_gap_eV": 0.0, "magnetic_order": "none"}, "structure": {"cell": {"a": 3.718}, "sites": [["Pd", "1a", 0, 0, 0], ["Cu", "3c", 0, 0.5, 0.5]], "relaxed_in": "optB88-vdW", "starting_structure": "a measured one from the Crystallography Open Database", "before_relaxation": {"space_group": "Pm-3m", "cell": {"a": 3.69}, "sites": [["Pd", "1a", 0, 0, 0], ["Cu", "3c", 0, 0.5, 0.5]]}}, "measured": ["Measured at an unlisted temperature: a = 3.690 Å (Wyckoff, The Structure of Crystals, second edition, 1931; COD 5910109). Cells that old were often given in kX units, and so may be 0.2% too short. The relaxed volume is 2.3% larger."], "notes_on_the_results": {"notes": ["Relaxed PdCu₃: space group Pm-3m, 4 atoms in the primitive cell, 12.85 Å³ per atom, 9.60 g/cm³", "Neighbours: Pd has 12 Cu at 2.63 Å [cuboctahedron]. Cu has 4 Pd at 2.63 Å and 8 Cu at 2.63 Å [cuboctahedron]. The shortest Pd–Pd distance is 3.72 Å.", "Formation energy: −0.106 eV per atom, from fcc Pd (space group Fm-3m, ferromagnetic in optB88-vdW, unlike the real metal) and fcc Cu (space group Fm-3m).", "Magnetism: no moments. No lower state came from starting with parallel spins.", "Band gap (optB88-vdW): none, so it is a metal. The density of states at the Fermi level, averaged over about 0.1 eV, is 0.40 per eV per atom."]}, "run_times": {"this_calculation": ["VASP, optB88-vdW single point, 3 runs (4 atoms, light settings): from 16 s (5×5×5 k-mesh, spin-polarised) to 36 s (500 k-points, spin-polarised) on 16 vCPUs (AMD EPYC), summing to 68 s.", "The learned potential PET-OMat, finite-difference Hessian to precondition DFT's relaxation, 2 runs (4 atoms): 6 s each on 4 vCPUs (AMD EPYC).", "VASP, optB88-vdW relaxation, 2 runs (4 atoms, 3 steps): 84 s (2,000 k-points) and 1.7 min (500 k-points) on 16 vCPUs (AMD EPYC).", "VASP, optB88-vdW single point with band energies (4 atoms, 864 k-points, bands at 85 k-points): 44 s on 16 vCPUs (AMD EPYC).", "Together these used 80 vCPU-minutes."]}}